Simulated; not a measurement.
{"formula": "RbPuO(AsO4)", "space_group": "C2/c", "property": "relaxed structure and formation energy", "method": {"name": "r²SCAN", "program": "dft", "known_error": "On compounds of Pa to Cm in our tests, with or without rVV10, it missed over 50 measured formation enthalpies by 0.07 to 0.08 eV per atom and 147 volumes by 2.2% on average."}, "notes": ["A learned potential took the relaxation's first steps, and DFT finished it. No distortion of lower symmetry was looked for, except any that an order of spins or orbitals brings, so the crystal may be unstable against one.", "The values with spin–orbit coupling rest on a further run, with no atom moved and the spins started along c. All the others leave it out. With Pa to Cm we haven't tested the coupling's effect on the formation energy against measurement, and it can differ much between functionals and between programs.", "The hull is built from a list of measured and predicted phases of these elements, in the same method. Most of those were relaxed by a learned potential and then loosely by DFT, which in a few left the potential's cell as it was.", "In our tests the cohesive energies of Th to Cm missed by up to 1 eV per atom.", "The density takes Pu's mass number as 244.", "A label such as O1 counts that element's sites, in the structure's order.", "Our list of phases has no other structure of this formula, so none was compared.", "A partly filled 5f shell has several states in r²SCAN, and a calculation can end in one that is up to 0.1 eV per atom above the lowest, with another gap and another ranking of the magnetic orders.", "The moments on plutonium are the spins alone, without the orbital moment, which opposes the spin and is usually as large or larger. The real moments on plutonium, and their order, may be quite different, or they may vanish.", "Plutonium has no stable isotope, so this crystal is radioactive.", "With spin–orbit coupling a gap in r²SCAN is usually too narrow, so it needn't be nearer the real one than the gap without.", "r²SCAN can choose the wrong magnetic order, or give one to a crystal that really has none."], "caution": "Some of these results are doubtful; see the notes after them.", "structure": {"cell": {"a": 7.511, "b": 10.01, "c": 7.952, "beta": 115.59}, "sites": [["Rb", "4e", 0, 0.3354, 0.25], ["Pu", "4a", 0, 0, 0], ["As", "4e", 0, 0.6888, 0.25], ["O", "4e", 0, 0.0617, 0.25], ["O", "8f", 0.0839, 0.2134, 0.6246], ["O", "8f", 0.1823, 0.4125, 0.8953]], "relaxed_in": "r²SCAN", "before_relaxation": {"source": "a calculated one from the Alexandria database", "space_group": "C2/c", "cell": {"a": 7.579, "b": 10.094, "c": 7.983, "beta": 114.93}, "sites": [["Rb", "4e", 0, 0.334, 0.25], ["Pu", "4a", 0, 0, 0], ["As", "4e", 0, 0.688, 0.25], ["O", "4e", 0, 0.058, 0.25], ["O", "8f", 0.0831, 0.2131, 0.6204], ["O", "8f", 0.1839, 0.415, 0.8934]]}}, "values": {"formation_energy_eV_per_atom": -2.357, "energy_above_hull_meV_per_atom": 27, "cohesive_energy_eV_per_atom": 4.99, "band_gap_eV": 0.93, "gap_is_direct": true, "least_direct_gap_eV": 0.93, "density_g_per_cm3": 5.97, "volume_Å3_per_atom": 16.85, "magnetic_order": "ferromagnetic", "kind_of_order_is_decided_in_this_method": false, "net_moment_μB_per_formula_unit": 4.0, "formation_energy_with_spin_orbit_eV_per_atom": -2.37, "band_gap_with_spin_orbit_eV": 0.78, "dimensions_of_bonding": 3, "is_polar": false, "nearest_neighbours_Å": {"As–O": 1.69, "Pu–O": 2.08, "Rb–O": 2.74}, "neighbours": {"Rb": "9 O (7 at 2.74 to 3.02 and 2 at 3.71 Å) [2 more O at 3.95 Å]", "Pu": "6 O (2 at 2.08, 2 at 2.32 and 2 at 2.33 Å) [PuO₆ octahedron, uneven bonds, angles 82 to 98°]", "As": "4 O (2 at 1.69 and 2 at 1.70 Å) [AsO₄ tetrahedron]", "O1": "2 Pu at 2.08 Å (145° apart) and 1 Rb at 2.74 Å", "O2": "1 As at 1.70 Å, 1 Pu at 2.32 Å and 2 Rb at 2.88 and 3.02 Å", "O3": "1 As at 1.69 Å, 1 Pu at 2.33 Å and 2 Rb at 2.87 and 3.71 Å"}, "shortest_distances_of_other_pairs_Å": {"Rb–As": 3.54, "Rb–Pu": 3.78, "Pu–Pu": 3.98}, "lowest_mixture_of_other_formulas": [{"formula": "RbAsO3", "space_group": "P2_1/c", "share_of_atoms": 0.625, "formation_energy_eV_per_atom": -1.665, "structure_is_from": "Alexandria"}, {"formula": "PuO2", "space_group": "Fm-3m", "share_of_atoms": 0.375, "formation_energy_eV_per_atom": -3.581, "structure_is_from": "the Materials Project"}], "energy_above_that_mixture_meV_per_atom": 27}, "notes_on_the_results": {"notes": ["Through its 6 O, Pu shares corners with 2 Pu (Pu–O–Pu 145°) and 4 As. Through its 4 O, As shares corners with 4 Pu. That count leaves out Rb.", "The formation energy is relative to bcc Rb, distorted δ-Pu (not its usual form, antiferromagnetic in r²SCAN, unlike the real metal), black As (not its usual form) and O₂ molecules.", "The magnetic order is undecided, since the lowest states are too close to rank with confidence.", "The band gap is direct, at a point near k = (0.27, 0, −0.01). Both edges of the gap belong to the majority spin. The valence bands are as high at Γ, to within 0.01 eV. r²SCAN puts the filled 5f levels of plutonium too high and the empty ones too low, so the real gap may be much wider than r²SCAN's, as it was by 1.5 to 2 eV in our tests of three dioxides. Here k is in the reciprocal axes of the conventional cell."]}, "run_times": {"relaxation_and_ground_state": ["The learned potential PET-OMat, first guess at the structure, which DFT may not use (16 atoms): 9 s on 4 vCPUs (AMD EPYC).", "r²SCAN single point (16 atoms, 36 k-points, spin-polarised): 27 s on 4 vCPUs (AMD EPYC).", "r²SCAN single point, 17 runs (spin-polarised): from 13 s (16 atoms, 96 k-points, light settings) to 1.9 min (32 atoms, 90 k-points) on 16 vCPUs, summing to 16 min.", "r²SCAN relaxation (16 atoms, 84 k-points, spin-polarised, 7 steps): 2.5 min on 16 vCPUs (Intel Xeon).", "r²SCAN single point with band energies, 3 runs (16 atoms, spin-polarised): from 33 s (45 k-points, bands at 16 k-points) to 1.9 min (180 k-points, bands at 179 k-points) on 16 vCPUs (Intel Xeon), summing to 3.5 min.", "r²SCAN+SOC single point with band energies, 2 runs (16 atoms, 45 k-points): 4.2 min (bands at 16 k-points) and 10 min (with a search for the band edges over many further k-points) on 16 vCPUs (Intel Xeon).", "Together these used 9.7 vCPU-hours."]}}